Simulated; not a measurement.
{"formula": "C3H14FInN2O6P2", "space_group": "P-1", "property": "effective masses", "method": {"name": "r²SCAN+rVV10 without spin–orbit coupling or phonons, as the bare bands' conductivity masses, averaged over each edge's carriers at 300 K", "program": "The DFT code and BoltzTraP2 26.3.1", "known_error": "We have no test on bands as narrow as its holes', whose masses depend strongly on the functional, and whose real carriers often hop as small polarons, while in our tests the electrons' masses of 12 semiconductors were 8% off HSE06's."}, "notes": ["A carrier's mass is the harmonic mean over directions.", "The distance to the next band is the least at one k-point, among the states within 0.1 eV of the edge.", "A density-of-states mass gives the effective density of states at 300 K, and can lie under the conductivity mass where a band isn't parabolic.", "Values are capped at 50 mₑ. A heavier mass is only rough, and the interpolation's noise can make it far too light.", "Coordinates of k are in the reciprocal axes of the conventional cell.", "The remaining notes are on the crystal's structure and ground state.", "The gap in r²SCAN+rVV10 is typically 20 to 30% too narrow, by our tests."], "structure": {"cell": {"a": 5.422, "b": 10.146, "c": 10.235, "alpha": 113.26, "beta": 95.38, "gamma": 93.35}, "sites": [["N", "2i", 0.107, 0.1236, 0.4288], ["N", "2i", 0.3351, 0.0207, 0.1409], ["H", "2i", -0.0114, 0.1913, 0.2679], ["H", "2i", 0.055, 0.8429, 0.5217], ["H", "2i", 0.057, 0.3986, 0.5113], ["H", "2i", 0.082, 0.0143, 0.3651], ["H", "2i", 0.2378, 0.0253, 0.0514], ["H", "2i", 0.2197, 0.4351, 0.3846], ["H", "2i", 0.2264, 0.5933, 0.7423], ["H", "2i", 0.2505, 0.143, 0.5099], ["H", "2i", 0.2438, 0.9435, 0.1665], ["H", "2i", 0.2929, 0.607, 0.2056], ["H", "2i", 0.3829, 0.3859, 0.5143], ["H", "2i", 0.4244, 0.2423, 0.2167], ["H", "2i", 0.5076, 0.9859, 0.1162], ["H", "2i", 0.4641, 0.8357, 0.664], ["In", "2i", 0.2256, 0.2617, 0.8981], ["C", "2i", 0.1571, 0.2106, 0.343], ["C", "2i", 0.2072, 0.3679, 0.4452], ["C", "2i", 0.3782, 0.1648, 0.2621], ["P", "2i", 0.2106, 0.6107, 0.8845], ["P", "2i", 0.3235, 0.7533, 0.2998], ["O", "2i", 0.0382, 0.3281, 0.0835], ["O", "2i", 0.1197, 0.8261, 0.2434], ["O", "2i", 0.2256, 0.4636, 0.8874], ["O", "2i", 0.2945, 0.7682, 0.4498], ["O", "2i", 0.4163, 0.1838, 0.7094], ["O", "2i", 0.4301, 0.7198, 0.9757], ["F", "2i", 0.1938, 0.0484, 0.8899]], "relaxed_in": "r²SCAN+rVV10", "starting_structure": "a measured one from the Crystallography Open Database"}, "values": {"electron_mass_mₑ": 1.8, "electron_masses_by_direction_mₑ": {"at 9° from a": 0.89, "at 13° from b": 2.1, "at 3° from the normal to the ab plane": 12}, "electron_density_of_states_mass_mₑ": 2.8, "effective_density_of_conduction_states_at_300_K_per_cm3": 1.1e+20, "conduction_bottom_at": "Γ", "distance_to_the_next_conduction_band_eV": 0.12, "hole_mass_mₑ": 17, "hole_masses_by_direction_mₑ": {"at 5° from a": 6.7, "at 13° from [011]": 38, "at 2° from [01−1]": "over 50"}, "hole_density_of_states_mass_mₑ": 13, "effective_density_of_valence_states_at_300_K_per_cm3": 1.2e+21, "valence_top_at": "zone-boundary point k = (0, 0, 0.5)", "distance_to_the_next_valence_band_eV": 0.0}, "ground_state": {"method": "r²SCAN+rVV10", "program": "dft", "energy_above_hull_meV_per_atom": 59, "magnetic_order": "none"}, "notes_on_the_results": {"notes": ["Holes, whose edge lies at the zone-boundary point k = (0, 0, 0.5): 6.68 mₑ at 5° from a, 38.5 at 13° from [011] and 170 at 2° from [01−1], with a harmonic mean of 16.5. Their density-of-states mass, with all bands and valleys, is 12.9 mₑ. At the edge's own wavevector, the next band lies 0.06 eV lower. Among the states within 0.1 eV of the edge, that vertical distance falls to zero."]}, "run_times": {"this_property": ["r²SCAN+rVV10 single point with band energies, 5 runs (58 atoms, 24 k-points): from 18 s (bands at 58 k-points) to 59 s (bands at 320 k-points) on 16 vCPUs (AMD EPYC), summing to 3.5 min.", "BoltzTraP2, band interpolation and Boltzmann transport (58 atoms, 8 bands, 504 irreducible k-points): 7 s on 4 vCPUs (AMD EPYC).", "Together these used 56 vCPU-minutes."]}}